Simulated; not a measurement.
{"formula": "RbNiRhBr6", "space_group": "P312", "property": "relaxed structure and formation energy", "method": {"name": "r²SCAN+U+rVV10 (U = 2.4 eV on Ni)", "program": "dft", "known_error": "On oxides and halides with a U in our tests, it missed measured formation enthalpies by 0.03 eV per atom and volumes by 2% on average. Its competing phases and elements may have used any of our builds. Put on one zero, their energies agreed within 0.13 meV per atom in nine of ten, but about one magnetic run in fifty ended in another state."}, "notes": ["A learned potential took the relaxation's first steps, and DFT finished it. No distortion of lower symmetry was looked for, except any that an order of spins or orbitals brings, so the crystal may be unstable against one.", "The hull is built from a list of measured and predicted phases of these elements, in the same method. Most of those were relaxed by a learned potential and then loosely by DFT, which in a few left the potential's cell as it was.", "The energies of the metals with a U, and of O₂, F₂ and Cl₂, each have a shift that is fitted to measured formation enthalpies.", "The formation energy is relative to bcc Rb, Ni's fitted energy, fcc Rh and solid Br₂.", "Our list of phases has no other structure of this formula, so none was compared.", "In our tests on five chlorides and bromides, the gap in r²SCAN with a U was up to 1.5 eV too narrow.", "r²SCAN+U+rVV10 can choose the wrong magnetic order, or give one to a crystal that really has none."], "caution": "Some of these results are doubtful; see the notes after them.", "values": {"formation_energy_eV_per_atom": -0.878, "energy_above_hull_meV_per_atom": 52, "band_gap_eV": 1.96, "gap_is_direct": false, "least_direct_gap_eV": 2.01, "density_g_per_cm3": 4.31, "volume_Å3_per_atom": 31.11, "magnetic_order": "ferromagnetic", "kind_of_order_is_decided_in_this_method": false, "net_moment_μB_per_formula_unit": 2.0, "dimensions_of_bonding": 3, "is_polar": false, "nearest_neighbours_Å": {"Rh–Br": 2.49, "Ni–Br": 2.55, "Rb–Br": 3.37}, "neighbours": {"Rb": "6 Br at 3.37 Å", "Ni": "6 Br at 2.55 Å [NiBr₆ octahedron, angles 83 to 94°]", "Rh": "6 Br at 2.49 Å [RhBr₆ octahedron, angles 85 to 94°]", "Br": "1 Rh at 2.49 Å, 1 Ni at 2.55 Å (Rh–Br–Ni 96°) and 1 Rb at 3.37 Å"}, "shortest_distances_of_other_pairs_Å": {"Ni–Rh": 3.74}, "lowest_mixture_of_other_formulas": [{"formula": "Rb3Rh2Br9", "space_group": "P6_3/mmc", "share_of_atoms": 0.518, "formation_energy_eV_per_atom": -1.204, "structure_is_by_analogy": true}, {"formula": "NiBr2", "space_group": "R-3m", "share_of_atoms": 0.333, "formation_energy_eV_per_atom": -0.666, "structure_is_from": "the Materials Project"}, {"formula": "RhBr3", "space_group": "C2/m", "share_of_atoms": 0.148, "formation_energy_eV_per_atom": -0.563, "structure_is_from": "the Materials Project"}], "energy_above_that_mixture_meV_per_atom": 52}, "structure": {"cell": {"a": 6.478, "c": 7.705}, "sites": [["Rb", "1a", 0, 0, 0], ["Ni", "1d", "1/3", "2/3", 0.5], ["Rh", "1f", "2/3", "1/3", 0.5], ["Br", "6l", 0.3642, 0.0068, 0.3152]], "relaxed_in": "r²SCAN+U+rVV10 (U = 2.4 eV on Ni)", "before_relaxation": {"source": "a calculated one from the Alexandria database", "space_group": "P312", "cell": {"a": 6.593, "c": 7.864}, "sites": [["Rb", "1a", 0, 0, 0], ["Ni", "1d", "1/3", "2/3", 0.5], ["Rh", "1f", "2/3", "1/3", 0.5], ["Br", "6l", 0.3681, 0.0044, 0.3196]]}}, "notes_on_the_results": {"notes": ["Another state ties with parallel spins, which are shown by convention.", "The lowest orders that were compared lie within 1 meV per magnetic atom of each other, so in this method the crystal would order only below about 10 K, if at all, unless other pairs of spins couple more strongly.", "Through its 6 Br, Ni shares edges with 3 Rh. Through its 6 Br, Rh shares edges with 3 Ni. That count leaves out Rb.", "The magnetic order is undecided, since the lowest states are too close to rank with confidence.", "Occupations of the d shells' natural orbitals, out of 1 for each spin, with U = 2.4 eV on Ni: Ni, majority 1.00 × 5 and minority 1.00 × 3, 0.20 × 2.", "The band gap runs from the top of the valence bands at a point near k = (0.33, 0.33, 0.03) in the minority spin to the bottom of the conduction bands at a point near k = (0.21, 0.21, 0.39) in the other. The least direct gap within one spin lies at a point near k = (0.33, 0.33, 0.16). Here k is in the reciprocal axes of the conventional cell."]}, "run_times": {"relaxation_and_ground_state": ["The learned potential PET-OMat, first guess at the structure, which DFT may not use (9 atoms): 19 s on 4 vCPUs (Intel Xeon).", "r²SCAN+U+rVV10 single point, 5 runs: from 9 s (9 atoms, 48 k-points, light settings) to 23 s (9 atoms, 4×4×4 k-mesh, spin-polarised, light settings) on 4 vCPUs (Intel Xeon), summing to 83 s.", "r²SCAN+U+rVV10 single point, 5 runs (spin-polarised): from 15 s (9 atoms, 192 k-points) to 25 s (18 atoms, 24 k-points, light settings) on 16 vCPUs (Intel Xeon), summing to 94 s.", "r²SCAN+U+rVV10 relaxation (9 atoms, 48 k-points, spin-polarised, 6 steps): 9 s on 16 vCPUs (Intel Xeon).", "r²SCAN+U+rVV10 single point with band energies, 3 runs (9 atoms, 192 k-points, spin-polarised): from 17 s (bands at 34 k-points) to 22 s (bands at 11 k-points) on 16 vCPUs (Intel Xeon), summing to 61 s.", "Together these used 51 vCPU-minutes."]}}